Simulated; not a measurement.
{"formula": "CaRu4Sb12", "space_group": "Im-3", "property": "relaxed structure and formation energy", "method": {"name": "r²SCAN", "program": "dft", "known_error": "On compounds other than oxides and halides in our tests, it missed measured formation enthalpies by 0.06 eV per atom and volumes by 1.6% on average. Its competing phases and elements may have used any of our builds. Put on one zero, their energies agreed within 0.13 meV per atom in nine of ten, but about one magnetic run in fifty ended in another state."}, "notes": ["A learned potential took the relaxation's first steps, and DFT finished it. No distortion of lower symmetry was looked for, except any that an order of spins or orbitals brings, so the crystal may be unstable against one.", "The values with spin–orbit coupling rest on a further run, with no atom moved. All the others leave it out.", "The hull is built from a list of measured and predicted phases of these elements, in the same method. Most of those were relaxed by a learned potential and then loosely by DFT, which in a few left the potential's cell as it was.", "In our tests the cohesive energies of 22 transition metals missed by 0.4 eV per atom on average, and a compound carries its elements' errors in proportion.", "The states at the Fermi level are averaged over about 0.1 eV.", "The formation energy is relative to fcc Ca, hcp Ru and rhombohedral Sb.", "Our list of phases has no other structure of this formula, so none was compared."], "structure": {"cell": {"a": 9.339}, "sites": [["Ca", "2a", 0, 0, 0], ["Ru", "8c", 0.25, 0.25, 0.25], ["Sb", "24g", 0, 0.1578, 0.342]], "relaxed_in": "r²SCAN", "before_relaxation": {"source": "a calculated one from the Alexandria database", "space_group": "Im-3", "cell": {"a": 9.394}, "sites": [["Ca", "2a", 0, 0, 0], ["Ru", "8c", 0.25, 0.25, 0.25], ["Sb", "24g", 0, 0.1583, 0.3412]]}}, "values": {"formation_energy_eV_per_atom": -0.326, "energy_above_hull_meV_per_atom": 5, "cohesive_energy_eV_per_atom": 3.73, "band_gap_eV": 0.0, "states_at_fermi_level_per_eV_per_atom": 0.51, "unenhanced_sommerfeld_coefficient_mJ_per_K2_per_mol_of_atoms": 1.21, "density_g_per_cm3": 7.77, "volume_Å3_per_atom": 23.95, "magnetic_order": "none", "formation_energy_with_spin_orbit_eV_per_atom": -0.324, "band_gap_with_spin_orbit_eV": 0.0, "states_at_fermi_level_with_spin_orbit_per_eV_per_atom": 0.45, "dimensions_of_bonding": 3, "is_polar": false, "nearest_neighbours_Å": {"Ru–Sb": 2.63, "Ca–Sb": 3.52}, "neighbours": {"Ca": "12 Sb at 3.52 Å", "Ru": "6 Sb at 2.63 Å [octahedron, angles 84 to 96°]", "Sb": "2 Ru at 2.63 Å (125° apart), 2 Sb at 2.95 Å and 1 Ca at 3.52 Å"}, "lowest_mixture_of_other_formulas": [{"formula": "RuSb2", "space_group": "Pnnm", "share_of_atoms": 0.706, "formation_energy_eV_per_atom": -0.286, "structure_is_from": "the Materials Project"}, {"formula": "Sb", "share_of_atoms": 0.176}, {"formula": "CaSb", "space_group": "P-62m", "share_of_atoms": 0.118, "formation_energy_eV_per_atom": -1.098, "structure_is_by_analogy": true}], "energy_above_that_mixture_meV_per_atom": 5}, "notes_on_the_results": {"notes": ["The relaxed crystal is itself among the listed phases, one built by analogy with a form of SrRu₄Sb₁₂.", "No lower state came from starting with parallel or opposed spins."]}, "run_times": {"relaxation_and_ground_state": ["The learned potential PET-MAD, first guess at the structure, which DFT may not use (17 atoms): 7 s on 4 vCPUs (AMD EPYC).", "r²SCAN single point, 6 runs (17 atoms): from 10 s (5×5×5 k-mesh, light settings) to 17 s (5×5×5 k-mesh, spin-polarised, light settings) on 4 vCPUs (Intel Xeon), summing to 81 s.", "r²SCAN single point, 3 runs (spin-polarised, light settings): from 16 s to 21 s (both of those: 34 atoms, 54 k-points) on 16 vCPUs (Intel Xeon), summing to 54 s.", "r²SCAN relaxation (17 atoms, 5×5×5 k-mesh, 4 steps): 7 s on 16 vCPUs (Intel Xeon).", "r²SCAN single point with band energies (17 atoms, 5×5×5 k-mesh, bands at 35 k-points): 13 s on 16 vCPUs (Intel Xeon).", "r²SCAN single point with density of states (17 atoms, 4×4×4 k-mesh, 8×8×8 k-mesh for the density of states): 10 s on 16 vCPUs (Intel Xeon).", "r²SCAN+SOC single point with density of states (17 atoms, 4×4×4 k-mesh, 8×8×8 k-mesh for the density of states): 33 s on 16 vCPUs (Intel Xeon).", "Together these used 37 vCPU-minutes."]}}